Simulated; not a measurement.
{"formula": "MgCdI4", "space_group": "R-3m", "property": "effective masses", "method": {"name": "r²SCAN+rVV10 without spin–orbit coupling or phonons, as the bare bands' conductivity masses, averaged over each edge's carriers at 300 K", "program": "The DFT code and BoltzTraP2 26.3.1", "known_error": "In our tests against HSE06 with spin–orbit coupling, r²SCAN's mean masses were 8% off for the electrons of 12 semiconductors and 13% off for the holes of nine, which were mostly too light."}, "notes": ["A carrier's mass is the harmonic mean over directions.", "The distance to the next band is the least at one k-point, among the states within 0.1 eV of the edge.", "Spin–orbit coupling on its heavy atoms can change the masses markedly.", "Coordinates of k are in the reciprocal axes of the conventional cell.", "The remaining notes are on the crystal's structure and ground state.", "The gap of a halide in r²SCAN+rVV10 is typically 25 to 35% too narrow, by our tests.", "With spin–orbit coupling a gap in r²SCAN+rVV10 is usually too narrow, so it needn't be nearer the real one than the gap without."], "values": {"electron_mass_mₑ": 0.67, "electron_masses_by_direction_mₑ": {"in the ab plane": 0.46, "along c": 11}, "electron_density_of_states_mass_mₑ": 2.0, "effective_density_of_conduction_states_at_300_K_per_cm3": 7e+19, "conduction_bottom_at": "zone-boundary point k = (0.5, 0, 0.5)", "distance_to_the_next_conduction_band_eV": 1.17, "hole_mass_mₑ": 2.1, "hole_masses_by_direction_mₑ": {"in the ab plane": 1.4, "along c": 20}, "hole_density_of_states_mass_mₑ": 6.7, "effective_density_of_valence_states_at_300_K_per_cm3": 4.3e+20, "valence_top_at": "near k = (0, 0.07, 1)", "distance_to_the_next_valence_band_eV": 0.0}, "structure": {"cell": {"a": 4.201, "c": 41.365}, "sites": [["Mg", "3a", 0, 0, 0], ["Cd", "3b", 0, 0, 0.5], ["I", "6c", 0, 0, 0.2087], ["I", "6c", 0, 0, 0.3733]], "relaxed_in": "r²SCAN+rVV10", "starting_structure": "a calculated one, made by putting other elements into a structure from the Materials Project or the Crystallography Open Database and relaxing it with the learned potential PET-OMat"}, "ground_state": {"method": "r²SCAN+rVV10", "program": "dft", "energy_above_hull_meV_per_atom": 2, "magnetic_order": "none"}, "run_times": {"this_property": ["r²SCAN+rVV10 single point with band energies, 2 runs (6 atoms, 64 k-points): 6 s (bands at 30 k-points) and 6 s (bands at 1 k-point) on 4 vCPUs.", "r²SCAN+rVV10 single point with band energies, 5 runs (6 atoms, 64 k-points): from 7 s (bands at 254 k-points) to 18 s (bands at 176 k-points) on 16 vCPUs (Intel Xeon), summing to 56 s.", "BoltzTraP2, band interpolation and Boltzmann transport (6 atoms, 8 bands, 678 irreducible k-points): 18 s on 4 vCPUs (AMD EPYC).", "Together these used 17 vCPU-minutes."]}}